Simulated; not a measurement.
{"formula": "Pd12ZnAl3", "space_group": "P4/mmm", "property": "optical response and colour of a metal", "method": {"name": "r²SCAN", "program": "dft", "known_error": "In our tests on 21 metals, its reflectance near 633 nm missed the measured one by 4 percentage points in the median, but by 19 to 28 in copper, TiN and AuAl₂, and in an earlier test by 38 in VN."}, "notes": ["The spectrum is that of independent particles, without local fields or spin–orbit coupling. The free electrons' damping isn't calculated, but taken as 0.1 eV. The transitions between bands are smeared by 0.1 eV, and their lifetimes, which would smooth peaks and dips, are left out.", "A reflectance is a flat surface's at normal incidence, and the colour is that of its mirror reflection in daylight. They and ε are means over polarisations. The film is free-standing and has that mean ε, and the sunlight is AM1.5G. The sphere is far smaller than the wavelength, and a value for a range is a mean over photon energy.", "The lowest plasmon is taken as the first energy at which ε₁ rises through zero with an ε₂ under 2, or under 5 if that zero is sharp."], "values": {"unscreened_plasma_energy_of_free_electrons_eV": 5.04, "least_unscreened_plasma_energy_over_polarisations_eV": 4.6, "polarisation_of_plasmon_and_onset": "across c", "lowest_plasmon_eV": null, "interband_onset_eV": null, "reflectance_percent": {"450 nm": 61, "550 nm": 66, "633 nm": 62, "650 nm": 60}, "permittivity_at_633_nm": {"ε1": -2.1, "ε2": 31}, "interband_ε2": {"0.5 eV": 53, "0.75 eV": 33, "1 eV": 28, "1.25 eV": 23, "1.5 eV": 21, "2 eV": 31, "3 eV": 12, "5 eV": 5.8}, "plasmonic_quality_−ε1/ε2_at_633_nm": 0.07, "colour_CIELAB": {"L*": 85, "a*": -3, "b*": 3, "C*": 5}, "sunlight_absorbed_by_an_opaque_piece_percent": 35, "daylight_through_a_10_nm_film_percent": 17, "width_of_hyperbolic_range_eV": 0.0, "absorption_of_a_small_sphere_in_water_um2_per_um3": {"400 to 700 nm": 14, "700 to 1350 nm": 5.4}, "mean_interband_ε2_from_800_to_2500_nm": 29}, "structure": {"cell": {"a": 3.873, "c": 15.483}, "sites": [["Pd", "1a", 0, 0, 0], ["Pd", "1b", 0, 0, 0.5], ["Pd", "2g", 0, 0, 0.2509], ["Pd", "4i", 0, 0.5, 0.1264], ["Pd", "4i", 0, 0.5, 0.3751], ["Zn", "1c", 0.5, 0.5, 0], ["Al", "1d", 0.5, 0.5, 0.5], ["Al", "2h", 0.5, 0.5, 0.2486]], "relaxed_in": "r²SCAN", "starting_structure": "a calculated one from the Alexandria database"}, "ground_state": {"method": "r²SCAN", "program": "dft", "energy_above_hull_meV_per_atom": 54, "magnetic_order": "none"}, "notes_on_the_results": {"notes": ["The free electrons' plasma energy is 5.04 eV (5.2 across c and 4.6 along c). The plasmon is given for light polarised across c, where the crystal conducts best. That polarisation's ε₁ first rises through zero at 1.53 eV, but with an ε₂ of 22 that is too damped to count as a plasmon. That polarisation has no plasmon up to 24 eV.", "Up to 8 eV, the mean ε₂ of the transitions between bands has a local peak of 31 at 2.0 eV. For light polarised across c, the ε₂ of the transitions between bands is already over 1 at 0.3 eV, the lowest energy that is looked at, so no onset is given.", "The absorption of a small sphere of it in water has no strong, clear peak between 0.5 and 5 eV, but rises to 81 μm² per μm³ by 5 eV. The sphere's plasmon needs ε₁ near −3.5 and a small ε₂."]}, "run_times": {"this_property": ["r²SCAN single point with independent-particle optics (16 atoms, 256 k-points, 128-point k-mesh for the optics, 253 bands, k·p interpolation between the k-points): 5.1 min on 4 vCPUs (Intel Xeon)."]}}